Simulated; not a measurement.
{"formula": "La4AsP2", "space_group": "Cmcm", "property": "relaxed structure and formation energy", "method": {"name": "r²SCAN+rVV10", "program": "dft"}, "notes": ["A learned potential took the relaxation's first steps, and DFT finished it. No distortion of lower symmetry was looked for, except any that an order of spins or orbitals brings, so the crystal may be unstable against one.", "The hull is built from a list of measured and predicted phases of these elements, in the same method. Most of those were relaxed by a learned potential and then loosely by DFT, which in a few left the potential's cell as it was.", "The states at the Fermi level are averaged over about 0.1 eV.", "A label such as La1 counts that element's sites, in the structure's order.", "The formation energy is relative to double hcp La, grey As and black P (measured enthalpies usually start from red P or else from white P, which lies higher).", "Our list of phases has no other structure of this formula, so none was compared."], "caution": "Some of these results are doubtful; see the notes after them.", "structure": {"cell": {"a": 4.236, "b": 13.931, "c": 13.929}, "sites": [["La", "4a", 0, 0, 0], ["La", "4c", 0, 0.4493, 0.25], ["La", "8f", 0, 0.2727, 0.6232], ["As", "4c", 0, 0.104, 0.25], ["P", "8f", 0, 0.3618, 0.0616]], "relaxed_in": "r²SCAN+rVV10", "before_relaxation": {"source": "a calculated one from the Alexandria database", "space_group": "Cmcm", "cell": {"a": 4.24, "b": 13.971, "c": 13.857}, "sites": [["La", "4a", 0, 0, 0], ["La", "4c", 0, 0.4497, 0.25], ["La", "8f", 0, 0.2735, 0.6233], ["As", "4c", 0, 0.1025, 0.25], ["P", "8f", 0, 0.3611, 0.0618]]}}, "values": {"formation_energy_eV_per_atom": -1.542, "energy_above_hull_meV_per_atom": 31, "cohesive_energy_eV_per_atom": 5.41, "band_gap_eV": 0.0, "states_at_fermi_level_per_eV_per_atom": 0.5, "unenhanced_sommerfeld_coefficient_mJ_per_K2_per_mol_of_atoms": 1.18, "density_g_per_cm3": 5.6, "volume_Å3_per_atom": 29.35, "magnetic_order": "antiferromagnetic", "kind_of_order_is_decided_in_this_method": true, "net_moment_μB_per_formula_unit": 0.0, "dimensions_of_bonding": 3, "is_polar": false, "nearest_neighbours_Å": {"La–P": 2.86, "La–As": 3.02}, "neighbours": {"La1": "4 P at 2.99 Å and 2 As at 3.77 Å [LaP₄As₂ octahedron, uneven bonds]", "La2": "2 P at 2.89 Å and 2 As at 3.02 Å [LaP₂As₂, with angles of 89, 107 and 130°]", "La3": "3 P (1 at 2.86 and 2 at 2.95 Å), 2 As at 3.25 Å and 1 La at 3.53 Å", "As": "8 La (2 at 3.02, 4 at 3.25 and 2 at 3.77 Å)", "P": "6 La at 2.86 to 2.99 Å"}, "lowest_mixture_of_other_formulas": [{"formula": "La7AsP5", "space_group": "Cmcm", "share_of_atoms": 0.743, "formation_energy_eV_per_atom": -1.694, "structure_is_from": "Alexandria"}, {"formula": "LaAs", "space_group": "Fm-3m", "share_of_atoms": 0.171, "formation_energy_eV_per_atom": -1.834, "structure_is_from": "the Materials Project"}, {"formula": "La", "share_of_atoms": 0.086}], "energy_above_that_mixture_meV_per_atom": 31}, "notes_on_the_results": {"notes": ["Through its 2 As and 4 P, La1 shares edges with 12 La, and corners with 10 La (La–P/As–La 135 to 179°). Through its 2 As and 2 P, La2 shares edges with 6 La, and corners with 12 La (La–P/As–La 89 to 179°). Through its 2 As and 3 P, La3 shares edges with 9 La, and corners with 11 La (La–P/As–La 90 to 179°).", "Only some starts reach its moments, and DFT often gives such a metal moments that the real one lacks, so this one's may not be real."], "on_the_method": {"known_error": "On compounds with a large volume per atom in our tests, it missed measured formation enthalpies by 0.06 eV per atom and volumes by 1.7% on average. Its competing phases and elements may have used any of our builds. Put on one zero, their energies agreed within 0.13 meV per atom in nine of ten, but about one magnetic run in fifty ended in another state."}}, "run_times": {"relaxation_and_ground_state": ["The learned potential PET-MAD, first guess at the structure, which DFT may not use (14 atoms): 16 s on 4 vCPUs (AMD EPYC).", "r²SCAN+rVV10 single point, 2 runs (14 atoms): 19 s (108 k-points, light settings) and 34 s (24 k-points, spin-polarised) on 4 vCPUs (AMD EPYC).", "r²SCAN+rVV10 single point, 12 runs: from 13 s (14 atoms, 108 k-points, spin-polarised, light settings) to 52 s (14 atoms, 240 k-points, spin-polarised) on 16 vCPUs (AMD EPYC), summing to 5.9 min.", "r²SCAN+rVV10 relaxation, 2 runs (14 atoms, 96 k-points): 21 s (6 steps) and 34 s (spin-polarised, 5 steps) on 16 vCPUs (AMD EPYC).", "r²SCAN+rVV10 single point with band energies (14 atoms, 240 k-points, bands at 130 k-points, spin-polarised): 1.7 min on 16 vCPUs (AMD EPYC).", "Together these used 2.3 vCPU-hours."]}}